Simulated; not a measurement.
{"formula": "La3GeSb", "space_group": "Cmcm", "property": "Bader charges", "method": {"name": "r²SCAN+rVV10, with Bader's analysis of the density", "program": "our DFT code", "known_error": "In our tests on over 100 crystals, our DFT code's and VASP's mean charges of an element differed by 0.01 e in the median, and by about 0.3 e at most, in perchlorates, where our DFT code's match a calculation with all the electrons."}, "notes": ["Sites are numbered by element in the order of the structure's list, and are given only where an element's atoms differ by 0.05 e or more.", "A Bader charge is not an oxidation state: in a salt it's usually smaller, and in an alloy it also counts how the atoms share the space.", "Our own script averages the atoms' charges, and gives any maximum of the density on a bond between two like atoms of a non-metal or metalloid to those atoms.", "Electrons between the atoms, as in an electride, count as an atom's unless the density has a maximum there.", "The values leave out spin–orbit coupling.", "The remaining notes are on the crystal's structure and ground state.", "r²SCAN+rVV10 can give a metal moments that are too large, or that the real one lacks, and can choose the wrong order."], "caution": "The crystal's structure or ground state is in some doubt; see the notes after the results.", "values": {"mean_charges_e": {"La": 1.21, "Ge": -1.91, "Sb": -1.73}, "charges_of_unlike_sites_e": {"La1": 1.3, "La2": 1.17}, "mean_basin_volumes_Å3": {"La": 27.7, "Ge": 34.5, "Sb": 43.6}}, "structure": {"cell": {"a": 4.542, "b": 12.329, "c": 11.524}, "sites": [["La", "4c", 0, 0.0566, 0.25], ["La", "8f", 0, 0.3494, 0.057], ["Ge", "4a", 0, 0, 0], ["Sb", "4c", 0, 0.7554, 0.25]], "relaxed_in": "r²SCAN+rVV10", "starting_structure": "a calculated one from the Alexandria database"}, "ground_state": {"method": "r²SCAN+rVV10", "program": "our DFT code", "energy_above_hull_meV_per_atom": 80, "magnetic_order": "ferromagnetic", "kind_of_order_is_decided_in_this_method": false}, "notes_on_the_results": {"notes": ["The remaining notes are on the crystal's structure and ground state.", "The magnetic order is undecided, since a rougher run with opposed spins, which are slight within the atomic spheres, ended near or below parallel spins and wasn't followed up."]}, "run_times": {"this_property": ["Our DFT code, r²SCAN+rVV10 single point with Bader charges (10 atoms, 288 k-points, spin-polarised): 58 s on 16 vCPUs (AMD EPYC)."]}}